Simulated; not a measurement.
{"formula": "KBa2AcF8", "space_group": "I-4m2", "property": "electric field gradients and quadrupole couplings", "method": {"name": "r²SCAN", "program": "dft", "known_error": "In our tests on 74 crystals, 83 quadrupole couplings of various elements lay typically 10% from the measured ones, and within 25% four times in five, though small ones can be far off."}, "notes": ["The gradients are for atoms at rest. Vzz is the tensor's principal value of largest size. A coupling is the size of eQVzz/h, for the isotope's tabulated quadrupole moment Q (Stone, IAEA, INDC(NDS)-0833, 2021). A site's number counts its element's sites in the structure's order.", "We haven't compared a gradient at Ac with measurement, so the known error doesn't cover it.", "The values leave out spin–orbit coupling.", "The remaining notes are on the crystal's structure and ground state.", "The gap of a halide in r²SCAN is typically 25 to 35% too narrow, by our tests."], "values": {"sites": {"K": {"Vzz_1e21_V_per_m2": -0.42, "asymmetry": 0.0, "Vzz_axis": "along c", "isotope": "39K", "quadrupole_coupling_size_MHz": 0.61, "highest_NQR_line_MHz": 0.305}, "Ba1": {"Vzz_1e21_V_per_m2": -4.33, "asymmetry": 0.0, "isotope": "137Ba", "quadrupole_coupling_size_MHz": 24.7, "highest_NQR_line_MHz": 12.4}, "Ba2": {"Vzz_1e21_V_per_m2": 5.31, "asymmetry": 0.0, "isotope": "137Ba", "quadrupole_coupling_size_MHz": 30.3, "highest_NQR_line_MHz": 15.2}, "Ac": {"Vzz_1e21_V_per_m2": 2.45, "asymmetry": 0.0}, "F": {"Vzz_1e21_V_per_m2": 0.98, "asymmetry": 0.46}}}, "structure": {"cell": {"a": 6.111, "c": 12.278}, "sites": [["K", "2a", 0, 0, 0], ["Ba", "2b", 0, 0, 0.5], ["Ba", "2c", 0, 0.5, 0.25], ["Ac", "2d", 0, 0.5, 0.75], ["F", "16j", 0.2348, 0.2555, 0.6324]], "relaxed_in": "r²SCAN", "starting_structure": "a calculated one from the Alexandria database"}, "ground_state": {"method": "r²SCAN", "program": "dft", "energy_above_hull_meV_per_atom": 9, "magnetic_order": "none"}, "run_times": {"this_property": ["r²SCAN single point with electric field gradients (12 atoms, 200 k-points): 30 s on 4 vCPUs (Intel Xeon)."]}}